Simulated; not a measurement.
{"formula": "BaRh3Si2", "space_group": "P6/mmm", "property": "orbital make-up of the electronic states", "method": {"name": "r²SCAN, with Löwdin's projections of the states", "program": "our DFT code", "known_error": "In our tests on 61 crystals, our DFT code and VASP agreed within 0.05 eV on a centre and 1 point on a share nine times in ten, but another choice of orbitals often changes a share by 10 to 60% of itself, and typically moves a centre by 0.1 eV, or by 0.3 for an early metal's d and 0.7 for a metal's p."}, "notes": ["Our DFT code projects the states on free atoms' orbitals, made orthogonal by Löwdin's method, and our own script averages over energy, so counts and shares are approximate.", "A shell's centre is the mean energy of the middle 80% of its filled states, over all its element's atoms, and its marks are the means around their 10% and 90% points. Its count includes its share of the bonds, so a formally empty shell has one too.", "Energies are from the Fermi level, and states are counted down to −12 eV, or −17 for Ba 5p and Si 3p. A shell may have gaps between its marks, so its centre is a mean and needn't be a level. Weight in a distant band can pull a mark far out, and the centre too.", "Densities of states are of both spins, and are converged to about 5%, except beside narrow peaks and in dips. Those at the Fermi level are averaged over about 0.1 eV, so beside a steep edge they take in its tail.", "The rest of the states lies in shells that aren't named, such as most elements' outer s, or in no orbital, as between the atoms. Most metals' empty p shells aren't projected on, so their neighbours' counts and shares take in part of that weight.", "The empty d shell of Ba is projected on for the shares, and not for the counts.", "The d shell of Ba is wide enough to take in part of the neighbours' states, so its weight at the Fermi level can be too high.", "These states are calculated without spin–orbit coupling, which would split Ba 5p."], "structure": {"cell": {"a": 5.852, "c": 3.511}, "sites": [["Ba", "1a", 0, 0, 0], ["Rh", "3g", 0.5, 0, 0.5], ["Si", "2c", "1/3", "2/3", 0]], "relaxed_in": "r²SCAN", "starting_structure": "a calculated one from the Alexandria database"}, "values": {"filled_shells": {"Ba 5p": {"electrons_per_atom": 5.9, "centre_eV": -13.11, "lower_mark_eV": -13.7, "upper_mark_eV": -11.0}, "Rh 4d": {"electrons_per_atom": 8.5, "centre_eV": -2.71, "lower_mark_eV": -5.1, "upper_mark_eV": -1.2}, "Si 3p": {"electrons_per_atom": 2.8, "centre_eV": -3.89, "lower_mark_eV": -6.4, "upper_mark_eV": -0.9}}, "states_at_the_fermi_level_per_eV_per_atom": 0.25, "mean_states_per_eV_per_atom_in_ranges_from_the_fermi_level": {"−1.5 to 0 eV": 0.7, "−0.3 to 0 eV": 0.33, "0 to 0.3 eV": 0.25, "0 to 1.5 eV": 0.4}, "shares_at_the_fermi_level_percent": {"Rh 4d": 55, "Si 3p": 29, "Ba 5d": 6, "the rest": 10}, "states_at_the_fermi_level_per_eV_per_atom_of_its_element": {"Ba 5d": 0.091, "Rh 4d": 0.28, "Si 3p": 0.21}}, "ground_state": {"method": "r²SCAN", "program": "our DFT code", "energy_above_hull_meV_per_atom": 20, "magnetic_order": "none"}, "notes_on_the_results": {"notes": ["Within 1.5 eV of the Fermi level the density of states, per eV and atom and averaged over about 0.1 eV, is highest (2.00) at −1.40 eV. It stays above half of that from −2.38 to −1.23 eV, which reaches beyond those 1.5 eV. Within 1.5 eV of the Fermi level it is lowest (0.22) at +0.55 eV.", "The remaining notes are on the crystal's structure and ground state.", "The crystal lies 20 meV per atom above another structure of this formula, one built by analogy with a form of LaRh₃Si₂, in space group Imma."]}, "run_times": {"this_property": ["Our DFT code, r²SCAN single point with density of states, 2 runs (6 atoms, 490 k-points, 3,211-point k-mesh for the density of states): 20 to 23 s each on 4 vCPUs (AMD EPYC).", "Of these, the runs added for the analysis of the shells (methods run: r²SCAN) used 80 vCPU-seconds.", "Of these, the runs added for the analysis of the Fermi level (methods run: r²SCAN) used 92 vCPU-seconds.", "A calculation may also rest on runs that weren't added for it."]}}